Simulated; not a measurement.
{"formula": "CaAuSi", "space_group": "C2/m", "property": "plasma frequency and Fermi velocity", "method": {"name": "r²SCAN", "program": "The DFT code and BoltzTraP2 26.3.1", "known_error": "In our tests on 28 metals, its plasma frequencies missed the measured ones by 13% in the median and were mostly too high, most of all in the magnets Fe and FeSn, at 1.7 and 2.6 times the measured."}, "notes": ["BoltzTraP2 interpolated the bands from 518 irreducible k-points. The sums over the Fermi surface are at 300 K, without spin–orbit coupling. The plasma frequency is Drude's, unscreened. All electrons are taken to have one mean free path λ, which isn't calculated. Correlations that make electrons heavier are left out."], "structure": {"cell": {"a": 10.455, "b": 4.376, "c": 7.28, "beta": 133.07}, "sites": [["Ca", "4i", 0.0479, 0, 0.3116], ["Au", "4i", 0.3145, 0, 0.2593], ["Si", "4i", 0.3512, 0, 0.9057]], "relaxed_in": "r²SCAN", "starting_structure": "a calculated one from the Alexandria database"}, "values": {"plasma_frequency_eV": 4.28, "rms_fermi_velocity_1e5_m_per_s": 6.48, "resistivity_times_mean_free_path_1e-16_ohm_m2": 18.9, "lowest_plasma_frequency_eV": 3.12, "highest_plasma_frequency_eV": 4.76, "resistivity_times_mean_free_path_along_best_axis_1e-16_ohm_m2": 15.8, "resistivity_times_mean_free_path_along_worst_axis_1e-16_ohm_m2": 29.3}, "ground_state": {"method": "r²SCAN", "program": "dft", "energy_above_hull_meV_per_atom": 45, "magnetic_order": "none"}, "notes_on_the_results": {"notes": ["The plasma frequency is 4.76 eV along b, 4.74 at 15° from a and 3.12 at 15° from the normal to the ab plane, with a root mean square of 4.28. On their own k-mesh, these sums have 0.34 states per eV and atom at the Fermi level.", "The resistivity times λ is 15.8 × 10⁻¹⁶ Ω m² along b, 16.4 at 11° from a and 29.3 at 11° from the normal to the ab plane, with a harmonic mean of 18.9.", "The remaining notes are on the crystal's structure and ground state.", "The crystal lies 45 meV per atom above another structure of this formula, one from OQMD in space group Imm2."]}, "run_times": {"this_property": ["r²SCAN single point with band energies (6 atoms, 360 k-points, bands at 163 k-points): 25 s on 4 vCPUs (Intel Xeon).", "r²SCAN single point with band energies, 2 runs (6 atoms, 360 k-points): 6 s (bands at 518 k-points) and 7 s (bands at 320 k-points) on 16 vCPUs (AMD EPYC).", "BoltzTraP2, band interpolation and Boltzmann transport, 2 runs (6 atoms, 3 bands): 8 s (518 irreducible k-points) and 10 s (163 irreducible k-points) on 4 vCPUs (Intel Xeon).", "Together these used 6.3 vCPU-minutes."]}}